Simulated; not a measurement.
{"formula": "PbVTeO6", "space_group": "P-31c", "property": "magnetic ordering temperature, exchange couplings and magnons", "method": {"name": "r²SCAN fit to collinear orders' energies, with a classical Monte Carlo", "program": "The DFT code and UppASD 6.0.2", "known_error": "On insulators in our tests, it came within a quarter of the measured ordering temperature for 8 of 17, and was mostly too high."}, "notes": ["These values belong to the calculated collinear order, which may well not be the real one, and another order would have others.", "The couplings are from the energies of collinear orders, with the relaxed crystal held. 10 runs were made, in cells of up to 36 atoms. The k-meshes have 40 to 75 points.", "The model leaves out anisotropy, which can hold a collinear order against a small gain.", "The Curie–Weiss temperature is much rougher than an ordering temperature, and can have the wrong sign where couplings compete.", "A coupling's neighbours are the number of such pairs that an atom of its first site has, on average.", "With the same couplings, quantum spins S would have mean-field and Curie–Weiss temperatures (S + 1)/S times as large as these classical ones.", "The values leave out spin–orbit coupling.", "The remaining notes are on the crystal's structure and ground state.", "r²SCAN can choose the wrong magnetic order, or give one to a crystal that really has none."], "caution": "Some of these results are doubtful; see the notes after them.", "structure": {"cell": {"a": 5.185, "c": 10.691}, "sites": [["Pb", "2b", 0, 0, 0], ["V", "2c", "1/3", "2/3", 0.25], ["Te", "2d", "2/3", "1/3", 0.25], ["O", "12i", -0.0002, 0.3899, 0.6486]], "relaxed_in": "r²SCAN", "starting_structure": "a calculated one from the Alexandria database"}, "values": {"neel_temperature_K": null, "mean_field_temperature_K": null, "curie_weiss_temperature_K": -39, "model_keeps_the_order": false, "magnon_bandwidth_meV": null, "mean_spins_with_what_they_induce_μB": {"V": 1.0}, "chief_couplings": [{"pair": "V–V", "distance_Å": 5.18, "neighbours": 6, "spins": "67% opposed", "J_meV": -1.71}, {"pair": "V–V", "distance_Å": 6.13, "neighbours": 6, "spins": "33% opposed", "J_meV": 0.05}, {"pair": "V–V", "distance_Å": 8.03, "neighbours": 6, "spins": "opposed", "J_meV": -0.02}]}, "ground_state": {"method": "r²SCAN", "program": "dft", "energy_above_hull_meV_per_atom": 27, "magnetic_order": "antiferromagnetic"}, "notes_on_the_results": {"notes": ["They are fitted to E = −Σ J e·e over pairs of unit vectors, so a positive J favours parallel spins. There are 3 couplings, out to 8.0 Å, which take in those of longer bonds. The fit misses the energies by 0.00 meV per spin, where those energies span 7.0 meV per spin.", "All of one atom's couplings add up to: V +3.61 meV. In such a sum each counts as positive where it favours this order. In the model, parallel spins lie 6.8 meV per spin above this order, with the structure held.", "Cooled in UppASD, the model ends in a spiral or canted state, 0.75 meV per spin below this order. That gain is 29.4% of the cooled state's energy. In that state the V–V pairs at 5.18 Å that are parallel in this order have a mean cosine of −0.50, and the V–V pairs at 5.18 Å that are opposed in this order have a mean cosine of −0.50.", "In a classical Monte Carlo (UppASD) the cooled state orders at 3.2 K, against 20 K in mean field. Since that state isn't the collinear order that was calculated, neither of its temperatures is given as a value. In two directions or three the order has next to no stiffness against a slow twist, since its couplings are weak there, or cancel. The Monte Carlo's figure then rests on what little holds the order together, and on the shape of the sample that was simulated, so it isn't given as a value. Whether and where the real crystal orders would also depend on quantum fluctuations and on the anisotropy, which is left out.", "The remaining notes are on the crystal's structure and ground state.", "The ground state's band edges weren't searched for again with spin–orbit coupling, so its gap with that may be too wide.", "Without a U, the gap in r²SCAN of a compound with moments on an open d shell can be several times too narrow."]}, "run_times": {"this_property": ["r²SCAN single point, 8 runs (36 atoms, spin-polarised): from 10 s (48 k-points) to 57 s (54 k-points) on 16 vCPUs, summing to 4.0 min.", "r²SCAN single point, 2 runs (18 atoms, 75 k-points, spin-polarised): 28 to 29 s each on 4 vCPUs (Intel Xeon).", "UppASD, classical Heisenberg Monte Carlo temperature scan with the model's ground state (4 spins and 36 couplings per cell, supercells of some thousands of spins): 38 s on 16 vCPUs (Intel Xeon).", "Together these used 78 vCPU-minutes."]}}